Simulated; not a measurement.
{"film": "Ru", "face": "Ru(0001)", "precursor": "Ru(acac)2(CO)2", "co_reactants": ["O2"], "abbreviations": {"Hacac": "acetylacetone (enol), C5H8O2", "acac": "acetylacetonate, C5H7O2"}, "about": "A calculated cycle of thermal atomic layer deposition (ALD), in growth on one face of the film itself, so it says nothing of nucleation on another material. Its values are calculated, and use a measurement only where they say so. The precursor and the process may never have been tried, and volatility wasn't calculated. * marks an adsorbed species, (g) a gas and (s) a solid. Formulas show which atoms are joined, and no multiple bonds.", "caveat": "In rev-vdW-DF2's tests of this slab with Cl, CO and an adatom, a finer k-mesh than the energies' moved an energy of adsorption by up to 0.01 eV (0.5%), a wider cell (where the site was the same) by 0.01 eV (0.6%), and more held layers by 0.07 eV (3.3%), where the percentages are of those energies' mean size.", "series": ["Thermal ALD on Ru(0001) with O2, in which the metal's precursor changes", "Thermal ALD on Ru(0001) from Ru(acac)2(CO)2, in which the co-reactant changes", "Thermal ALD from Ru(acac)2(CO)2 and O2, in which the film or its face changes"], "conditions": "Ru(acac)2(CO)2 at 10 Pa for 2 s, then O2 at 100 Pa for 10 s, each followed by 5 s in vacuum.", "method": {"slab": "The slab was cut from the crystal at rev-vdW-DF2's lattice (a = 2.711, c = 4.276 Å), and is 6.4 Å thick, with its lowest 50% of atoms held.", "dft": "Plane-wave PAW DFT in our DFT code. Each adsorbed fragment and each step was calculated alone on a slab about 11 to 14 Å wide. Learned potentials proposed poses and paths, and rev-vdW-DF2 gave the structures and the adsorbates' harmonic vibrations. r²SCAN+rVV10, optB88-vdW and RPBE are single points on those. optB88-vdW is close kin to rev-vdW-DF2, so their agreement shows little. RPBE has no dispersion, and can leave a molecule unbound on those structures, which acts as a false barrier to its landing, so its kinetics means little for bulky precursors.", "network": "The steps were listed by rule: the loss of each ligand, the scissions of small fragments, chosen transfers of H and of ligands, and the ways to volatile products. A step outside that list may be faster. A metal complex or silane that any of our cycles doses is taken only in the pose in which it lands, even where a step makes it on the face. Some have a form that is lower by 0.2 to about 2 eV, so such a step can be far too slow. A larger ligand breaks down only by the one or two routes that a rough search with the learned potential PET-MAD found easiest, and takes H in one order. That choice matters: for one Ru precursor, adding other cycles' carbon fragments cut the growth 7 to 600 times, and the precursor's own deposition thousands of times.", "rates": "Harmonic transition-state theory, on the adsorbates' own modes less a saddle's lowest, with those under 50 cm⁻¹ raised to that, and ideal gases with their full entropy. There's no tunnelling, and equivalent paths count once. Diffusion and a molecule's landing in its adsorbed state are assumed to have no barrier. An atom joins or leaves a solid, with no barrier, as a bare adatom. On a flat face a lone one usually lies well above the solid, so the last ligand may leave more easily at a real step or island. A metal atom can also do so with one of the face's O, as at a kink, and in a further run with one halogen. Either can give etching, which may or may not be real. Where DFT's layers of a compound film's own elements, or of Al or Zn, gather into islands, atoms also pass straight between those and the solids, which can speed etching as well as growth, though a step's values are a lone adatom's. Other atoms first have to leave theirs.", "simulation": "Our own mean-field rate equations, with 15 sites a nm² and nothing fitted to measurements, ran from the clean face for up to 100 cycles. Residues can go on building up for thousands, so even a growth that isn't marked as still changing may later fall, or stop. By-products never return, one with a metal, Si or B but no C or H leaves no faster than its vapour pressure in that functional allows (where it isn't also a reactant, and the calculated solids and 100 Pa of O2 can make it up; RPBE's is often many powers of ten above the others', and can give false etching), and the face keeps its structure. In a cycle, residues stay on top and block the face, and a solid that their chemical potentials favour is only noted. The precursor was also run by itself, on the steps that all its cycles on this face share, and once more with its metal's carbides, nitrides, oxides and phosphides free to grow and one atomic layer of the film within reach. Any carbon of its own can also become graphite, with no barrier, in a third such run, and in no other. In those three its own O, and its N except on a nitride, are crowded as its other fragments are. No other solid has a surface of its own, so the model can miss the growth of an oxide that ends a real window. The cycles ended sooner only where they repeated exactly, or were very slow to integrate. Any others are marked as still changing if their deposit varied by over 5% plus 0.005 atoms a nm² in the last 30, unless they swing. A swing's mean can depend on the time steps. Bare foreign adatoms that are under 1e-20 a site name no solid, unless the face also holds islands of them, or bare carbon chains.", "crowding": "A fragment's binding weakens as in DFT's layers of it, or of one with the same two or more atoms other than H, and steeply beyond the densest, which a small cell can make too sharp for a large ligand. Any other, and NH3, is raised by the layer's spreading pressure times its van der Waals footprint, and if it's volatile by at most its binding. Any attraction in DFT's layers is left out, unless single atoms gather into islands. A gas with a calculated vapour pressure counts as volatile above 1e-4 Pa, a sharp switch that can itself start or stop the growth. Only this cycle's own layers lend their curves, so another cycle on this face may crowd the same fragment differently. A molecule that may lie on top of the layer takes almost no room, so one that evaporates slowly can pile up past a layer. A metal complex's saddle is raised as its reactants are, and any other by the mean of its two sides. There are no hydrogen bonds between unlike species, so NH3 and H2O are hindered too much. In 5678 of our rev-vdW-DF2 calculations of a fragment or a saddle in a layer of another, made after this rule was chosen, the mean rise was 0.52 eV, and 0.80 eV by this rule, whose mean error was 0.50 eV (77% of the rises' mean size). 40% of those layers were of O, CO, Cl or F, and 75% on pure metals. A full layer can jam, since a step's products need their whole size in it, which can give a false lack of growth. Growth can be very sensitive to those sizes: making one residue 7% smaller cut one cycle's a hundredfold, and giving fragments that differ only in H their own sizes, in place of one, moved some onsets by over 200 K, in several functionals alike. The model also assumes that H crowds only H, that bare metal atoms crowd only each other, that a co-reactant's own O, N, halogen, Si, B, Al or Zn species crowd only each other (but for O beside a halide or oxide precursor), and that all the rest crowd each other. In DFT's layers those groups do crowd each other. The assumption stands in for a real layer's defects and for reactions on top of it, so the groups' amounts can add up to more than a real face holds. One further run has a single group. Where a layer was calculated in two cells, and its lone fragment binds more strongly in the wider one than in the narrower, that gain is left out, as is any smaller repulsion."}, "checks_against_measurements": ["This model missed our pass mark against published processes (70% of each outcome right, and temperatures within 50 K, better than guessing their median and 75% in order). So did an earlier version, whose cases guided its changes. It ran at its own doses, on flat faces, and is fitted to no case, but wasn't built blind to any. Growth counted, self-limited or not, at any temperature that the paper tried, unless one foreign solid stayed favoured. The figures are rev-vdW-DF2's. Its new cases are too few for a pass. Of 6 processes that grew the metal, it grew it in 3, but all of those are just old cases with one more dose. In 6 that grew an oxide or a nitride, it grew no metal, but nothing else either. For 7 precursors, its temperatures of decomposition were a mean 219 K from the published ones (42% of the absolute temperature; +162 K with its sign), or 120 K (23%; +40 K) if their carbon can become graphite, against 85 K for guessing their median. Many of the published ones are only upper bounds, and one is disputed. On the old cases, which are no test of the changes, it grew the metal in 19 of the 24 that did (RPBE in 4, and rev-vdW-DF2 in 2 if every adsorbate crowds every other), and wrongly in 3 of the 11 that didn't. It was off by 78 K (16%; +58 K) in 18 lowest reported temperatures of growth, against 47 K for guessing, and by 267 K (50%; +255 K) in 8 of decomposition, or 126 K (24%; +37 K) with graphite, against 86 K. Temperatures outside 50 to 650 °C count as those ends, and without graphite 9 of the 15 precursors didn't decompose below 650 °C. Most of the processes that grew the metal burn the ligands of Ru, Rh or Ir, and none confirms the model's growth from a chloride, or of a silicide or an aluminide.", "Against the tabulated enthalpies of 26 whole reactions of 12 precursors (halides, carbonyls and RuO₄), for each molecule of precursor, the mean absolute error was 1.57 eV (47% of the mean size) in rev-vdW-DF2, 1.59 (47%) in r²SCAN+rVV10, 1.94 (57%) in optB88-vdW and 1.76 (52%) in RPBE. Every one was too far uphill in every method, so the methods' spread doesn't show this error. VASP repeated three of them in all but RPBE, and was a further 0.05 to 0.36 eV uphill (2% to 13% of the error). In rev-vdW-DF2, 93 differences between them of over 0.3 eV (5.1 on average) were 15% off, and 95% had the right sign. So rev-vdW-DF2 missed our pass mark (0.5 eV and 15%). For 3 that burn two precursors' ligands, the mean absolute error was 5.53 eV (8.9% of the mean size) in rev-vdW-DF2, 4.46 (7.1%) in r²SCAN+rVV10, 5.67 (9.1%) in optB88-vdW and 4.88 (7.8%) in RPBE. So rev-vdW-DF2 missed our pass mark (the same).", "Against 15 barriers of small molecules on Ru, Rh, Ir and NiAl, derived from measurements (three are those of functionals that match molecular beams, one of them RPBE), the mean absolute error was 0.41 eV (46% of the mean size) in rev-vdW-DF2, 0.50 (55%) in r²SCAN+rVV10, 0.35 (39%) in optB88-vdW and 0.16 (18%) in RPBE. On average rev-vdW-DF2 put the 7 from the gas 0.56 eV (77%) too low, the 5 splittings on the surface 0.29 eV (31%) too low and the 3 recombinations 0.28 eV (22%) too high. In rev-vdW-DF2, 29 differences between them of over 0.2 eV (0.87 on average) were 58% off, and 86% had the right sign. So rev-vdW-DF2 missed our pass mark (0.2 eV and 25%, with differences under 50% off and 85% right in sign). RPBE met it. Trends between faces are barely tested. No measured case had a halogen, a precursor or a large ligand, or was on Mo or a silicide.", "Against 9 binding energies of H, O and small molecules on Ru, Rh and Ir, derived from measurements, the mean absolute error was 0.33 eV (29% of the mean size) in rev-vdW-DF2, 0.49 (43%) in r²SCAN+rVV10, 0.33 (29%) in optB88-vdW and 0.29 (25%) in RPBE. In rev-vdW-DF2, all of them were too strong. RPBE's error is mostly that of NH₃ and two alkanes, which it binds too weakly or not at all. In rev-vdW-DF2, 7 differences between them of over 0.2 eV (0.61 on average) were 25% off, and 100% had the right sign. So rev-vdW-DF2 missed our pass mark (0.2 eV and 25%, with differences under 50% off and 85% right in sign). Trends between faces are barely tested. No measured case had a halogen, a precursor or a large ligand, or was on Mo or a compound."], "this_network": {"fragments": 72, "steps": {"with a saddle": 131, "with no saddle on their lowest proposed path": 4, "with an estimated top": 4}, "layers": 11}, "how_steps_are_given": "Each functional's list is the reaction energy and the barrier (electronic, in eV), and log10 of the rate constant per second at 200, 300 and 400 °C. All are for the bare face, and count from reactants that lie apart, so crowding changes them. A rate is the constant times each reactant's coverage, and a landing's is for one site at its dose's pressure. The bonds and the prefactor are rev-vdW-DF2's, and the prefactor goes with the electronic barrier at 300 °C. The lists of fastest steps rank only scissions, chosen transfers and desorption, and not additions or most other reverse steps, which may be faster.", "cycle": {"simulation": "rev-vdW-DF2's at 250 °C", "outcome": "self-limited growth", "its last cycle's balance for each Ru atom, to two figures, without traces but with side reactions, which an endless supply of gas can make huge": "Ru(acac)2(CO)2(g) + 8 O2(g) → Ru(s) + 10 CO2(g) + 2 CO(g) + 7 H2(g)", "route": "One closed route along that cycle's net flows, for one unit of Ru. Others run beside it, so its net reaction needn't be the balance.", "net": {"reaction": "Ru(acac)2(CO)2(g) + 9 O2(g) → Ru(s) + 12 CO2(g) + 7 H2(g)", "electronic energy, and free energy at 200, 300 and 400 °C with each gas at 1 bar, in eV": {"rev-vdW-DF2": [-34.27, -40.48, -41.54, -42.61], "r²SCAN+rVV10": [-33.02, -39.23, -40.29, -41.36], "optB88-vdW": [-34.25, -40.47, -41.52, -42.59], "RPBE": [-34.73, -40.95, -42.0, -43.07]}, "agreement": "The functionals agree on the sign at 300 °C, where they differ by up to 1.71 eV, or 4% of its mean size.", "by_other_methods": {"about": "Enthalpy at 298 K, partly from measurement. The gases and the solid's free atoms are in each method, in Gaussians, with rev-vdW-DF2's vibrations. The atoms condense by their elements' measured enthalpies of sublimation (CRC Handbook, 2000), and a compound forms from its elements in rev-vdW-DF2. It has no spin–orbit coupling, whose lowering of a heavy atom would put deposition further downhill. No rate or simulation uses it. Against the tabulated enthalpies of 12 reductions of gaseous halides and oxides by H₂, the mean absolute error was 0.46 eV (20% of the mean size) in ωB97M-V, 0.55 (23%) in ωB97M(2) and 0.35 (15%) in CCSD(T). So ωB97M-V missed our pass mark (0.5 eV and 15%). On the 26 reactions by which the slabs' methods were checked, the mean absolute error was 0.72 eV (21% of the mean size) in ωB97M-V, 0.85 (25%) in ωB97M(2) and 0.32 (9.4%) in CCSD(T). On the 3 that burn ligands, the mean absolute error was 1.68 eV (2.7% of the mean size) in ωB97M-V, 1.68 (2.7%) in ωB97M(2) and 0.32 (2.1%) in CCSD(T) (on the 1 that gave a value). No scored case had Rh or Ir.", "enthalpy_at_25_°C_eV": {"CCSD(T)": -37.23, "ωB97M-V": -36.69, "ωB97M(2)": -36.55}}}, "doses": [{"dose": "Ru(acac)2(CO)2", "sum": "Ru(acac)2(CO)2(g) + 2 O* → Ru(s) + 2 CO2(g) + 4 CCO* + 6 H2(g) + 2 CH*", "steps": [{"step": "Ru(acac)2(CO)2(g) → Ru(acac)2(CO)2*", "rev-vdW-DF2": [-2.88, 0.0, 3.6, 3.6, 3.6], "r²SCAN+rVV10": [-3.7, 0.0, 3.6, 3.6, 3.6], "optB88-vdW": [-2.76, 0.0, 3.6, 3.6, 3.6], "RPBE": [0.52, 0.52, -9.6, -8.7, -8.1]}, {"step": "Ru(acac)2(CO)2* → Ru(CH3C(O)CHC(CH2)O)(acac)(CO)2* + H*", "rev-vdW-DF2": [-1.63, 0.04, 13.0, 13.1, 13.1], "r²SCAN+rVV10": [-1.8, 0.05, 13.0, 13.1, 13.1], "optB88-vdW": [-1.52, 0.07, 13.0, 13.0, 13.0], "RPBE": [-0.78, 0.06, 13.0, 13.0, 13.1], "bonds_at_the_saddle": "C–H 1.41 Å", "log10_prefactor": 13.4}, {"step": "Ru(CH3C(O)CHC(CH2)O)(acac)(CO)2* → Ru(acac)(CO)2* + CH3C(O)CHC(CH2)O*", "note": "Its lowest proposed path had no saddle. Any further barrier is the height of a pose on that path over the lowest one.", "rev-vdW-DF2": [-0.63, 0.51, 7.4, 8.4, 9.0], "r²SCAN+rVV10": [-0.58, 0.58, 6.7, 7.7, 8.5], "optB88-vdW": [-0.45, 0.52, 7.3, 8.3, 8.9], "RPBE": [-0.52, 0.57, 6.7, 7.8, 8.5], "log10_prefactor": 12.8}, {"step": "Ru(acac)(CO)2* → Ru(acac)(CO)* + CO*", "rev-vdW-DF2": [0.14, 0.37, 10.6, 11.3, 11.9], "r²SCAN+rVV10": [0.18, 0.37, 10.5, 11.3, 11.8], "optB88-vdW": [-0.04, 0.27, 11.5, 12.1, 12.5], "RPBE": [-0.89, 0.07, 13.0, 13.1, 13.1], "bonds_at_the_saddle": "Ru–C 2.89 Å", "log10_prefactor": 14.5}, {"step": "Ru(acac)(CO)* → Ru(acac)* + CO*", "rev-vdW-DF2": [0.16, 0.18, 10.5, 10.7, 10.9], "r²SCAN+rVV10": [0.18, 0.18, 11.6, 11.6, 11.6], "optB88-vdW": [0.14, 0.27, 9.5, 9.9, 10.2], "RPBE": [0.0, 0.83, 3.6, 5.0, 6.0], "bonds_at_the_saddle": "Ru–C 2.34 Å", "log10_prefactor": 12.3}, {"step": "Ru(acac)* → Ru(CH3C(O)CHC(CH2)O)* + H*", "rev-vdW-DF2": [-0.72, 0.23, 10.7, 10.9, 11.0], "r²SCAN+rVV10": [-0.91, 0.08, 12.4, 12.2, 12.1], "optB88-vdW": [-0.56, 0.43, 8.6, 9.2, 9.5], "RPBE": [0.11, 1.06, 1.9, 3.6, 4.8], "bonds_at_the_saddle": "C–H 1.39 Å", "log10_prefactor": 12.9}, {"step": "Ru(CH3C(O)CHC(CH2)O)* → Ru* + CH3C(O)CHC(CH2)O*", "rev-vdW-DF2": [-0.05, 0.51, 7.1, 8.0, 8.7], "r²SCAN+rVV10": [-0.1, 0.51, 7.1, 8.0, 8.7], "optB88-vdW": [0.04, 0.51, 7.1, 8.0, 8.7], "RPBE": [0.18, 0.55, 6.7, 7.7, 8.4], "bonds_at_the_saddle": "Ru–O 2.33 Å", "log10_prefactor": 12.5}, {"step": "CH3C(O)CHC(CH2)O* → CH2C(O)CHC(CH2)O* + H*", "times": "2", "rev-vdW-DF2": [-0.6, 0.17, 11.9, 12.1, 12.2], "r²SCAN+rVV10": [-0.65, 0.18, 11.8, 12.0, 12.1], "optB88-vdW": [-0.53, 0.25, 11.0, 11.3, 11.5], "RPBE": [-0.47, 0.27, 10.9, 11.2, 11.4], "bonds_at_the_saddle": "C–H 1.44 Å", "log10_prefactor": 13.5}, {"step": "CH2C(O)CHC(CH2)O* → CH2C(O)CHC(CH)O* + H*", "times": "2", "rev-vdW-DF2": [0.43, 0.96, 4.6, 6.2, 7.2], "r²SCAN+rVV10": [0.42, 0.98, 4.4, 6.0, 7.1], "optB88-vdW": [0.56, 1.09, 3.3, 5.0, 6.3], "RPBE": [0.59, 1.13, 2.9, 4.7, 6.0], "bonds_at_the_saddle": "C–H 1.65 Å", "log10_prefactor": 14.6}, {"step": "CH2C(O)CHC(CH)O* → CH2C(O)CHC(C)O* + H*", "times": "2", "rev-vdW-DF2": [-0.2, 0.45, 9.4, 10.1, 10.6], "r²SCAN+rVV10": [-0.29, 0.41, 9.9, 10.5, 10.9], "optB88-vdW": [-0.16, 0.5, 8.9, 9.7, 10.2], "RPBE": [-0.2, 0.45, 9.4, 10.1, 10.5], "bonds_at_the_saddle": "C–H 1.62 Å", "log10_prefactor": 14.0}, {"step": "CH2C(O)CHC(C)O* → CH2C(CH)O* + CCO*", "times": "2", "rev-vdW-DF2": [0.13, 0.92, 5.1, 6.7, 7.9], "r²SCAN+rVV10": [0.21, 1.06, 3.6, 5.5, 6.9], "optB88-vdW": [0.12, 0.91, 5.2, 6.8, 8.0], "RPBE": [-0.25, 0.66, 7.9, 9.1, 9.9], "bonds_at_the_saddle": "C–C 1.93 Å", "log10_prefactor": 14.9}, {"step": "CH2C(CH)O* → CH2C(C)O* + H*", "times": "2", "rev-vdW-DF2": [-0.27, 0.37, 10.2, 10.7, 11.1], "r²SCAN+rVV10": [-0.33, 0.36, 10.3, 10.8, 11.2], "optB88-vdW": [-0.23, 0.41, 9.7, 10.3, 10.8], "RPBE": [-0.22, 0.41, 9.7, 10.3, 10.8], "bonds_at_the_saddle": "C–H 1.61 Å", "log10_prefactor": 14.0}, {"step": "CH2C(C)O* → CCO* + CH2*", "times": "2", "rev-vdW-DF2": [-0.27, 0.54, 8.8, 9.7, 10.3], "r²SCAN+rVV10": [-0.24, 0.63, 7.9, 9.0, 9.7], "optB88-vdW": [-0.24, 0.61, 8.1, 9.1, 9.8], "RPBE": [-0.49, 0.41, 10.3, 10.9, 11.3], "bonds_at_the_saddle": "C–C 1.91 Å", "log10_prefactor": 14.5}, {"step": "CO* + O* → CO2*", "times": "2", "rev-vdW-DF2": [1.39, 1.67, -4.9, -1.8, 0.4], "r²SCAN+rVV10": [1.45, 1.85, -6.7, -3.3, -0.9], "optB88-vdW": [1.46, 1.68, -5.0, -1.9, 0.3], "RPBE": [1.5, 1.68, -4.9, -1.8, 0.3], "bonds_at_the_saddle": "O–C 1.69 Å", "log10_prefactor": 12.9}, {"step": "CO2* → CO2(g)", "times": "2", "rev-vdW-DF2": [0.5, 0.5, 10.9, 11.8, 12.4], "r²SCAN+rVV10": [0.74, 0.74, 8.3, 9.7, 10.6], "optB88-vdW": [0.45, 0.45, 11.4, 12.2, 12.8], "RPBE": [-0.37, 0.0, 13.0, 13.1, 13.1], "log10_prefactor": 16.2}, {"step": "CH2* → CH* + H*", "times": "2", "rev-vdW-DF2": [-0.59, 0.07, 12.9, 12.9, 13.0], "r²SCAN+rVV10": [-0.65, 0.06, 13.0, 13.0, 13.0], "optB88-vdW": [-0.57, 0.08, 12.7, 12.8, 12.8], "RPBE": [-0.55, 0.07, 12.8, 12.9, 12.9], "bonds_at_the_saddle": "C–H 1.50 Å", "log10_prefactor": 13.5}, {"step": "2 H* → H2*, with no saddle by assumption", "times": "6", "note": "Many starts of H2* fell apart as they relaxed on the learned potential PET-MAD, so the simulation lets it split and rejoin with no saddle, beside any path that has one. DFT didn't test that.", "reaction_energy_eV": {"rev-vdW-DF2": 0.71, "r²SCAN+rVV10": 0.77, "optB88-vdW": 0.67, "RPBE": 0.66}}, {"step": "H2* → H2(g)", "times": "6", "rev-vdW-DF2": [0.52, 0.52, 9.1, 9.9, 10.5], "r²SCAN+rVV10": [0.69, 0.69, 7.3, 8.5, 9.3], "optB88-vdW": [0.44, 0.44, 9.9, 10.6, 11.1], "RPBE": [0.28, 0.28, 11.6, 12.0, 12.3], "log10_prefactor": 14.5}, {"step": "Ru* → Ru(s)", "reaction_energy_eV": {"rev-vdW-DF2": -1.34, "r²SCAN+rVV10": -1.37, "optB88-vdW": -1.26, "RPBE": -1.24}}]}, {"dose": "O2", "sum": "4 CCO* + 9 O2(g) + 2 CH* → 10 CO2(g) + H2(g) + 2 O*", "steps": [{"step": "CCO* → CO* + C*", "times": "4", "rev-vdW-DF2": [-0.63, 0.38, 9.0, 9.6, 10.0], "r²SCAN+rVV10": [-0.81, 0.31, 9.7, 10.2, 10.6], "optB88-vdW": [-0.62, 0.43, 8.4, 9.2, 9.7], "RPBE": [-0.59, 0.44, 8.4, 9.1, 9.6], "bonds_at_the_saddle": "C–C 1.76 Å", "log10_prefactor": 13.0}, {"step": "O2(g) → O2*", "times": "9", "rev-vdW-DF2": [-1.0, 0.0, 5.2, 5.1, 5.1], "r²SCAN+rVV10": [-0.82, 0.0, 5.2, 5.1, 5.1], "optB88-vdW": [-1.02, 0.0, 5.2, 5.1, 5.1], "RPBE": [-0.36, 0.0, 5.2, 5.0, 4.7]}, {"step": "O2* → 2 O*, with no saddle by assumption", "times": "9", "note": "Many starts of O2* fell apart as they relaxed on the learned potential PET-MAD, so the simulation lets it split and rejoin with no saddle, beside any path that has one. DFT didn't test that.", "reaction_energy_eV": {"rev-vdW-DF2": -5.12, "r²SCAN+rVV10": -5.59, "optB88-vdW": -5.11, "RPBE": -4.73}}, {"step": "CH* → C* + H*", "times": "2", "rev-vdW-DF2": [0.05, 0.84, 5.2, 6.6, 7.6], "r²SCAN+rVV10": [-0.04, 0.82, 5.4, 6.8, 7.8], "optB88-vdW": [0.11, 0.9, 4.6, 6.1, 7.2], "RPBE": [0.12, 0.9, 4.7, 6.2, 7.2], "bonds_at_the_saddle": "C–H 1.62 Å", "log10_prefactor": 14.1}, {"step": "C* + O* → CO*", "times": "6", "rev-vdW-DF2": [0.25, 2.28, -10.4, -6.1, -3.2], "r²SCAN+rVV10": [0.44, 2.51, -12.7, -8.1, -4.8], "optB88-vdW": [0.18, 2.3, -10.6, -6.3, -3.3], "RPBE": [-0.21, 2.21, -9.6, -5.5, -2.6], "bonds_at_the_saddle": "C–O 1.77 Å", "log10_prefactor": 13.9}, {"step": "CO* + O* → CO2*", "times": "10", "values": "as above"}, {"step": "CO2* → CO2(g)", "times": "10", "values": "as above"}, {"step": "2 H* → H2*, with no saddle by assumption", "values": "as above"}, {"step": "H2* → H2(g)", "values": "as above"}]}]}, "competing_reactions": {"fastest_steps_of_each_reactant_and_ligand": {"Ru(acac)2(CO)2*": [{"step": "Ru(acac)2(CO)2* → Ru(CH3C(O)CHC(CH2)O)(acac)(CO)2* + H*", "values": "as above"}, {"step": "Ru(acac)2(CO)2* → Ru(acac)2(CO)* + CO*", "rev-vdW-DF2": [-1.41, 0.1, 11.3, 11.6, 11.8], "r²SCAN+rVV10": [-1.51, 0.24, 9.8, 10.4, 10.8], "optB88-vdW": [-1.33, 0.02, 12.2, 12.3, 12.4], "RPBE": [-0.73, 0.04, 12.0, 12.2, 12.3], "bonds_at_the_saddle": "Ru–C 2.38 Å", "log10_prefactor": 12.5}, {"step": "Ru(acac)2(CO)2* → Ru(acac)(CO)2* + acac*", "note": "Its top is the highest of several saddles.", "rev-vdW-DF2": [-1.73, 0.7, 5.7, 7.0, 8.0], "r²SCAN+rVV10": [-1.67, 0.76, 5.0, 6.5, 7.6], "optB88-vdW": [-1.52, 0.62, 6.5, 7.7, 8.6], "RPBE": [-0.88, 0.78, 4.8, 6.3, 7.4], "bonds_at_the_saddle": "Ru–O 2.09 Å", "log10_prefactor": 13.2}, {"step": "Ru(acac)2(CO)2* → Ru(acac)2(CO)2(g)", "rev-vdW-DF2": [2.88, 2.88, -10.0, -4.5, -0.7], "r²SCAN+rVV10": [3.7, 3.7, -18.8, -11.7, -6.8], "optB88-vdW": [2.76, 2.76, -8.8, -3.5, 0.2], "RPBE": [-0.52, 0.0, 13.0, 13.1, 13.1], "log10_prefactor": 20.8}], "O2*": [{"step": "O2* → 2 O*", "note": "Its lowest proposed path had no saddle. Any further barrier is the height of a pose on that path over the lowest one.", "rev-vdW-DF2": [-5.12, 0.0, 13.0, 13.1, 13.1], "r²SCAN+rVV10": [-5.59, 0.0, 13.0, 13.1, 13.1], "optB88-vdW": [-5.11, 0.0, 13.0, 13.1, 13.1], "RPBE": [-4.73, 0.0, 13.0, 13.1, 13.1], "log10_prefactor": 13.1}, {"step": "O2* → O2(g)", "rev-vdW-DF2": [1.0, 1.0, 5.8, 7.5, 8.7], "r²SCAN+rVV10": [0.82, 0.82, 7.7, 9.1, 10.1], "optB88-vdW": [1.02, 1.02, 5.5, 7.3, 8.5], "RPBE": [0.36, 0.36, 12.6, 13.1, 13.1], "log10_prefactor": 16.3}], "acac*": [{"step": "acac* → CH3C(O)CHC(CH2)O* + H*", "rev-vdW-DF2": [-0.54, 0.24, 12.0, 12.2, 12.4], "r²SCAN+rVV10": [-0.72, 0.12, 13.0, 13.1, 13.1], "optB88-vdW": [-0.45, 0.34, 11.0, 11.4, 11.7], "RPBE": [-0.41, 0.34, 11.0, 11.4, 11.7], "bonds_at_the_saddle": "C–H 1.43 Å", "log10_prefactor": 14.4}, {"step": "acac* + O* → CH3C(O)CHC(CH2)O* + OH*", "rev-vdW-DF2": [0.19, 1.3, 1.2, 3.3, 4.8], "r²SCAN+rVV10": [0.09, 1.3, 1.2, 3.3, 4.8], "optB88-vdW": [0.24, 1.4, 0.1, 2.4, 4.0], "RPBE": [0.25, 1.36, 0.6, 2.8, 4.4], "bonds_at_the_saddle": "C–H 1.44 Å, H–O 1.39 Å", "log10_prefactor": 14.8}], "CO*": [{"step": "CO* → CO(g)", "rev-vdW-DF2": [2.03, 2.03, -5.3, -1.7, 0.8], "r²SCAN+rVV10": [2.22, 2.22, -7.3, -3.4, -0.6], "optB88-vdW": [1.99, 1.99, -4.8, -1.3, 1.1], "RPBE": [1.65, 1.65, -1.2, 1.7, 3.7], "log10_prefactor": 16.2}, {"step": "CO* → C* + O*", "rev-vdW-DF2": [-0.25, 2.03, -8.7, -5.1, -2.5], "r²SCAN+rVV10": [-0.44, 2.07, -9.1, -5.4, -2.8], "optB88-vdW": [-0.18, 2.13, -9.8, -5.9, -3.2], "RPBE": [0.21, 2.42, -12.9, -8.5, -5.4], "bonds_at_the_saddle": "C–O 1.77 Å", "log10_prefactor": 12.8}]}, "the_precursor_alone": {"about": "One dose and purge of the precursor on the clean face at 400 °C, in rev-vdW-DF2's simulation.", "gases_given_off_less_taken_up_per_nm2": {"H2(g)": 13, "CO(g)": 11, "Ru(acac)2(CO)2(g)": -1.9}, "left_on_each_nm2": {"C2*": 5.2, "C*": 0.55, "CHC*": 0.12, "CH*": 0.067}, "one_of_its_routes": "Ru(acac)2(CO)2(g) → Ru(s) + 6 CO(g) + 7 H2(g) + 3 C2*", "steps": [{"step": "Ru(acac)2(CO)2(g) → Ru(acac)2(CO)2*", "values": "as above"}, {"step": "Ru(acac)2(CO)2* → Ru(CH3C(O)CHC(CH2)O)(acac)(CO)2* + H*", "values": "as above"}, {"step": "Ru(CH3C(O)CHC(CH2)O)(acac)(CO)2* → Ru(acac)(CO)2* + CH3C(O)CHC(CH2)O*", "values": "as above"}, {"step": "Ru(acac)(CO)2* → Ru(acac)(CO)* + CO*", "values": "as above"}, {"step": "Ru(acac)(CO)* → Ru(acac)* + CO*", "values": "as above"}, {"step": "Ru(acac)* → Ru(CH3C(O)CHC(CH2)O)* + H*", "values": "as above"}, {"step": "Ru(CH3C(O)CHC(CH2)O)* → Ru* + CH3C(O)CHC(CH2)O*", "values": "as above"}, {"step": "CH3C(O)CHC(CH2)O* → CH2C(O)CHC(CH2)O* + H*", "times": "2", "values": "as above"}, {"step": "CH2C(O)CHC(CH2)O* → CH2C(O)CHC(CH)O* + H*", "times": "2", "values": "as above"}, {"step": "CH2C(O)CHC(CH)O* → CH2C(O)CHC(C)O* + H*", "times": "2", "values": "as above"}, {"step": "CH2C(O)CHC(C)O* → CH2C(CH)O* + CCO*", "times": "2", "values": "as above"}, {"step": "CH2C(CH)O* → CH2C(C)O* + H*", "times": "2", "values": "as above"}, {"step": "CH2C(C)O* → CCO* + CH2*", "times": "2", "values": "as above"}, {"step": "CCO* → CO* + C*", "times": "4", "values": "as above"}, {"step": "CO* → CO(g)", "times": "6", "values": "as above"}, {"step": "CH2* → CH* + H*", "times": "2", "values": "as above"}, {"step": "Ru* → Ru(s)", "values": "as above"}, {"step": "CH* + C* → CHC*", "times": "3", "rev-vdW-DF2": [0.3, 1.35, -1.4, 1.1, 2.9], "r²SCAN+rVV10": [0.41, 1.48, -2.8, 0.0, 1.9], "optB88-vdW": [0.32, 1.36, -1.5, 1.1, 2.8], "RPBE": [0.26, 1.31, -0.9, 1.5, 3.2], "bonds_at_the_saddle": "C–C 2.12 Å", "log10_prefactor": 13.0}, {"step": "CHC* → C2* + H*", "times": "3", "rev-vdW-DF2": [0.48, 1.31, 0.7, 2.9, 4.5], "r²SCAN+rVV10": [0.42, 1.31, 0.7, 2.9, 4.5], "optB88-vdW": [0.52, 1.35, 0.3, 2.6, 4.2], "RPBE": [0.55, 1.37, 0.0, 2.4, 4.0], "bonds_at_the_saddle": "C–H 1.60 Å", "log10_prefactor": 14.4}, {"step": "C* + H* → CH*", "rev-vdW-DF2": [-0.05, 0.79, 4.9, 6.4, 7.5], "r²SCAN+rVV10": [0.04, 0.86, 4.2, 5.8, 7.0], "optB88-vdW": [-0.11, 0.79, 5.0, 6.4, 7.5], "RPBE": [-0.12, 0.78, 5.1, 6.6, 7.6], "bonds_at_the_saddle": "C–H 1.62 Å", "log10_prefactor": 13.4}, {"step": "2 H* → H2*, with no saddle by assumption", "times": "7", "values": "as above"}, {"step": "H2* → H2(g)", "times": "7", "values": "as above"}]}, "by_thermodynamics": {"about": "Each reactant's most favourable overall reaction by itself or with the film, whatever its rate, among the calculated solids and this network's gases, by rev-vdW-DF2's free energy at 300 °C.", "Ru(acac)2(CO)2": {"reaction": "Ru(acac)2(CO)2(g) → Ru(s) + 11/2 C(s) + 3 CO2(g) + 7/2 CH4(g)", "electronic energy, and free energy at 200, 300 and 400 °C with each gas at 1 bar, in eV": {"rev-vdW-DF2": [-3.04, -6.67, -7.35, -8.02], "r²SCAN+rVV10": [-2.85, -6.47, -7.16, -7.82], "optB88-vdW": [-2.87, -6.49, -7.18, -7.85], "RPBE": [-3.36, -6.99, -7.67, -8.34]}, "agreement": "The functionals agree on the sign at 300 °C, where they differ by up to 0.51 eV, or 7% of its mean size."}, "O2": {"reaction": "Ru(s) + O2(g) → RuO2(s)", "electronic energy, and free energy at 200, 300 and 400 °C with each gas at 1 bar, in eV": {"rev-vdW-DF2": [-3.52, -2.56, -2.37, -2.18], "r²SCAN+rVV10": [-3.73, -2.77, -2.58, -2.4], "optB88-vdW": [-3.79, -2.83, -2.64, -2.45], "RPBE": [-2.5, -1.54, -1.35, -1.16]}, "agreement": "The functionals agree on the sign at 300 °C, where they differ by up to 1.29 eV, or 58% of its mean size."}}, "decomposition_in_the_gas": {"method": "Single points in Gaussian bases in our DFT code, on PBE0-D3(BJ) structures, for the single steps that a search with the learned potential OrbMol-v2 found likeliest. Saddles have transition-state theory's rates, and bonds that break without one a ceiling, from rejoining at every collision. The rates are for 10 Pa of the vapour in 100 Pa of N2, and are forward ones alone, so less is lost where the products rejoin. Surfaces, chains and routes of several steps aren't counted, and can be far faster. Against 5 measured rates of silanes' and aluminium alkyls' eliminations at high pressure, the rates were off by a mean factor of 18.1 in ωB97M-V, 19.8 in PBE0-D3(BJ) and 86.0 in r²SCAN-D4. As free-energy barriers, in ωB97M-V, 8 differences between them of over 0.2 eV (0.68 on average) were 29% off, and 100% had the right sign. So ωB97M-V missed our pass mark (tenfold, with differences under 50% off and 85% right in sign). No transition metal's rate was checked, nor the slowing at low pressure. These rates aren't in the simulation.", "Ru(acac)2(CO)2": {"fastest_at_400_°C": "Ru(acac)2(CO)2 → Ru(acac)2(CO) + CO", "log10 of a ceiling on the calculated channels' forward rate per second at 200, 300 and 400 °C": {"ωB97M-V": [0.8, 3.8, 5.8], "PBE0-D3(BJ)": [-1.2, 2.2, 4.5], "r²SCAN-D4": [-3.8, 0.0, 2.6], "ωB97M(2)": [-1.1, 2.2, 4.6], "CCSD(T)": [-0.4, 2.8, 5.1]}}, "O2": {"fastest_at_400_°C": "O2 → 2 O", "log10 of a ceiling on the calculated channels' forward rate per second at 200, 300 and 400 °C": {"ωB97M-V": [-48.3, -38.7, -32.0], "PBE0-D3(BJ)": [-49.1, -39.4, -32.5], "r²SCAN-D4": [-51.4, -41.2, -34.1], "ωB97M(2)": [-47.9, -38.4, -31.7], "CCSD(T)": [-45.8, -36.6, -30.2]}}}}, "simulated_growth": {"about": "Simulated every 25 °C. Growth is the metal's atoms a nm² in the last cycle, and counts from 0.15. It's unlimited, as in chemical vapour deposition, if it's over 30 or if a dose of the precursor by itself still deposits over a quarter as much after 200 to 1,900 s of it, on the shared steps, which lack any traps or routes that this cycle's add. That deposit may then still be changing, by tenfold or more. What one reactant deposits otherwise is named at about that share, and etching is a net loss of the metal. Such rates assume an endless supply of gas. Self-limited growth needn't be saturated, since the cycle may clear the residues that stop a reactant by itself. A window is where growth is self-limited, the metal's share of the deposit is within 9 at.% of the film's, the precursor doesn't go on depositing with its residues, and no foreign solid is named. One is named only if it's favoured at the end of every dose (in unlimited growth, of the precursor's), among the elements and the incomplete set of compounds, nearly all binary, that were calculated. The face also has to hold over one atom a nm² of each of its foreign elements, even if only in whole ligands, so a solid may be favoured within a window too. Of several, the one that gains most for each of its atoms is named, though another may be more stable. All four functionals put every checked deposition from a halide, a carbonyl or RuO4 too far uphill, by about half of its enthalpy's mean size, so a lack of growth, or etching, may be false even where they agree.", "doubt": "The precursor's carbon has no sink in the model's main runs, so any that stays shuts the face, and limits the growth by assumption. A lack of deposition by the precursor alone, or a window's upper end, is therefore no sign that it's stable. In the other limit, if its carbon can also become graphite with no barrier, which may be too easy, the precursor alone first goes on depositing at 175 °C in rev-vdW-DF2. Only bare C atoms and chains become graphite, so any other fragments can jam the face, and delay that by over 100 K. RuO2 leaves as fast as its vapour pressure in the model allows at 500 °C in RPBE. That rate is an upper bound, and the pressure can be several powers of ten off, so any etching, onset or end of growth there is unsure. Up to 400 °C the film is etched as RuO4 in only some functionals (350 to 400 °C in RPBE), so that may be their error. Whether rev-vdW-DF2 has a window rests on which adsorbates are assumed to crowd each other.", "rev-vdW-DF2": {"outcomes": {"50 to 75 °C": "no growth of Ru, with solid RuO2 favoured", "100 to 650 °C": "self-limited growth"}, "°C": [100, 150, 200, 250, 300, 350, 400], "Ru in a cycle": [0.71, 1.8, 2.0, 2.1, 2.4, 2.6, 3.0], "Ru from the precursor alone, with no sink for its carbon": [0, 0, 0, 0, 0, 0, 0], "Ru from the precursor alone, if its residues can form solids, and its carbon graphite, with no barrier": [0, 0.061, 2.5, 49, 460, 2900, 14000], "still_changing_in_the_last_cycle": "100 °C", "earlier_cycles_that_did_grow_where_the_last_doesn't,_if_ten_or_more": {"75 °C": 66}, "C left in broken ligands by its first dose": [12, 14, 18, 14, 12, 12, 11], "at_75_°C_where_the_cycles_give_no_growth": {"left_on_each_nm2": {"O*": 16, "H*": 2.3, "RuO(acac)*": 1.1, "Ru(CH3C(O)CHC(CH2)O)(acac)*": 0.57}}}, "r²SCAN+rVV10": {"outcomes": {"50 to 100 °C": "no growth of Ru, with solid RuO2 favoured", "125 °C": "self-limited growth, with solid RuO2 favoured", "150 to 650 °C": "self-limited growth"}, "°C": [100, 150, 200, 250, 300, 350, 400], "Ru in a cycle": [0, 1.5, 1.8, 1.9, 2.3, 2.8, 3.0], "Ru from the precursor alone, with no sink for its carbon": [0, 0, 0, 0, 0, 0, 0], "Ru from the precursor alone, if its residues can form solids, and its carbon graphite, with no barrier": [0, 0.011, 0.47, 11, 160, 1400, 8300], "C left in broken ligands by its first dose": [13, 12, 16, 16, 12, 12, 12], "at_100_°C_where_the_cycles_give_no_growth": {"left_on_each_nm2": {"O*": 16, "H*": 3.8, "RuO(acac)*": 2.0}}}, "optB88-vdW": {"outcomes": {"50 to 125 °C": "no growth of Ru, with solid RuO2 favoured", "150 to 650 °C": "self-limited growth"}, "°C": [100, 150, 200, 250, 300, 350, 400], "Ru in a cycle": [0, 1.2, 1.9, 2.1, 2.4, 2.7, 2.9], "Ru from the precursor alone, with no sink for its carbon": [0, 0, 0, 0, 0, 0, 0], "Ru from the precursor alone, if its residues can form solids, and its carbon graphite, with no barrier": [0, 0.21, 8.0, 130, 960, 4900, 22000], "earlier_cycles_that_did_grow_where_the_last_doesn't,_if_ten_or_more": {"100 °C": 10, "125 °C": 13}, "C left in broken ligands by its first dose": [12, 15, 17, 12, 12, 11, 11], "at_125_°C_where_the_cycles_give_no_growth": {"left_on_each_nm2": {"O*": 16, "RuO(acac)*": 1.7, "Ru(CH3C(O)CHC(CH2)O)(acac)*": 0.2}, "most_limiting_step": "The face is still slowly filling with O, of which the doses remove less than they bring."}}, "RPBE": {"outcomes": {"50 to 325 °C": "no growth of Ru, with solid RuO2 favoured", "350 to 650 °C": "etching"}, "°C": [100, 150, 200, 250, 300, 350, 400], "Ru in a cycle": [0, 0, 0, 0, 0, -1.0, -1.1], "Ru from the precursor alone, with no sink for its carbon": [0, 0, 0, 0, 0, 0, 0], "Ru from the precursor alone, if its residues can form solids, and its carbon graphite, with no barrier": [0, 0, 0, 0, 0, 0, 0], "C left in broken ligands by its first dose": [0, 0, 0, 0, 0, 0, 0], "at_325_°C_where_the_cycles_give_no_growth": {"left_on_each_nm2": {"O*": 14}}}, "rev-vdW-DF2, if every adsorbate crowds every other": {"50 to 175 °C": "no growth of Ru, with solid RuO2 favoured", "200 to 275 °C": "no growth of Ru, with solid C favoured", "300 to 325 °C": "no growth of Ru, with solid RuO2 favoured", "350 to 425 °C": "self-limited growth, with solid C favoured", "450 to 525 °C": "no growth of Ru, with solid RuO2 favoured", "550 to 650 °C": "etching"}}, "one_simulated_cycle": {"about": "Cycle 3 of rev-vdW-DF2's simulation at 250 °C, on each nm². Only the largest amounts are given.", "doses": [{"dose": "Ru(acac)2(CO)2", "gases_given_off_less_taken_up": {"H2(g)": 11, "CO2(g)": 7.7, "CO(g)": 4.2, "Ru(acac)2(CO)2(g)": -2.1, "H2O(g)": 0.018}, "left_after_its_purge": {"O*": 7.2, "CH*": 3.3, "CHC*": 2.8, "CCO*": 1.4, "C2*": 0.47, "C*": 0.33}}, {"dose": "O2", "gases_given_off_less_taken_up": {"O2(g)": -16, "CO2(g)": 13, "H2(g)": 3.0, "H2O(g)": 0.035}, "left_after_its_purge": {"O*": 16}}]}, "simulated_window_up_to_400_°C": {"rev-vdW-DF2": "100 to 400 °C", "r²SCAN+rVV10": "150 to 400 °C", "optB88-vdW": "150 to 400 °C", "RPBE": "none", "agreement": "The functionals disagree on whether there is one.", "rev-vdW-DF2, if every adsorbate crowds every other": "none", "what the precursor's own deposition leaves of each window if its carbon can also become graphite with no barrier": {"rev-vdW-DF2": "100 to 175 °C", "r²SCAN+rVV10": "150 to 175 °C", "optB88-vdW": "150 °C"}, "caveat": "Within rev-vdW-DF2's window, a long dose of the precursor by itself favours solid C. It might go on decomposing on that solid, which the model can't show, so a real window may end far lower.", "solids_within_a_cycle": "At 250 °C rev-vdW-DF2 favours solid C after Ru(acac)2(CO)2, by 0.85 eV an atom; and RuO2 after O2, by 0.72 eV an atom. The model keeps such atoms on top, for another dose to remove, so a real film may be less pure, or that solid.", "self-limited growth, without the window's other conditions": {"rev-vdW-DF2": "100 to 400 °C", "r²SCAN+rVV10": "125 to 400 °C", "optB88-vdW": "150 to 400 °C", "RPBE": "none"}}}